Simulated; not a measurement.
{"formula": "MgZrTeO6", "space_group": "P-31c", "property": "elastic stiffness", "method": {"name": "r²SCAN, from the stresses under strains of about 1% with the atoms relaxed, at 0 K", "program": "dft", "known_error": "In our tests of r²SCAN on semiconductors and insulators without moments, the bulk modulus was typically 6% from the measured one (167 crystals), and the shear modulus 4%, mostly too high (57)."}, "notes": ["The constants are the independent ones, in Voigt's notation, with x along a and y in the plane of a and b.", "The first three moduli are a polycrystal's, as Hill's means of Reuss's and Voigt's bounds, and they give the sound speeds and the Debye temperature. The hydrostatic bulk modulus is a single crystal's, in the limit of zero pressure. The minimum conductivity is Cahill's estimate of what vibrations alone would carry in the same solid fully disordered, at high temperature, and isn't the crystal's.", "An elastically stable crystal can still have unstable vibrations.", "The values leave out spin–orbit coupling.", "The remaining notes are on the crystal's structure and ground state.", "The gap in r²SCAN is typically 20 to 30% too narrow, by our tests."], "values": {"bulk_modulus_GPa": 121, "shear_modulus_GPa": 59.8, "young_modulus_GPa": 154, "poisson_ratio": 0.29, "elastically_stable": true, "elastic_constants_GPa": {"C11": 267, "C12": 131, "C13": 58.9, "C33": 144, "C44": 50.8, "C15": -13.2}, "density_g_per_cm3": 5.22, "hydrostatic_bulk_modulus_GPa": 112, "bulk_modulus_bounds_GPa": [112, 131], "shear_modulus_bounds_GPa": [56.9, 62.6], "universal_anisotropy_index": 0.66, "bulk_over_shear_modulus": 2.03, "young_moduli_along_x_y_z_GPa": [189, 189, 127], "linear_compressibilities_along_x_y_z_per_TPa": [1.69, 1.69, 5.55], "longitudinal_sound_speed_km_per_s": 6.21, "transverse_sound_speed_km_per_s": 3.38, "mean_sound_speed_km_per_s": 3.77, "debye_temperature_K": 491, "minimum_lattice_thermal_conductivity_W_per_m_K": 1.4}, "structure": {"cell": {"a": 5.279, "c": 8.945}, "sites": [["Mg", "2b", 0, 0, 0], ["Zr", "2c", "1/3", "2/3", 0.25], ["Te", "2d", "2/3", "1/3", 0.25], ["O", "12i", 0.0252, 0.3624, 0.6321]], "relaxed_in": "r²SCAN", "starting_structure": "a calculated one from the Alexandria database"}, "ground_state": {"method": "r²SCAN", "program": "dft", "energy_above_hull_meV_per_atom": 115, "magnetic_order": "none"}, "run_times": {"this_property": ["r²SCAN relaxation in a fixed cell for the elastic constants, 5 runs (18 atoms, 144 k-points): from 7 s (2 steps) to 19 s (6 steps) on 16 vCPUs (AMD EPYC), summing to 77 s."]}}